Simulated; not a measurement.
{"series": "A free film of tetragonal (P4₂/nmc) Hf0.5Zr0.5O2 with (110) faces, at its crystal's own lattice, with 2 × (H2O taken up) on each face of the cell", "what_changes": "the thickness", "about": "These values are gathered from the members' own records, and the series may have further members that aren't given here. A pair of members is compared in the methods that have both. The methods disagree on it if two put it in opposite orders, each by more than any stated margin, and it's otherwise too close to tell if one is within that margin. Signs are counted likewise. A percentage is null where the mean size is within the margin. Agreement between methods doesn't show that they're right.", "quantities": [{"quantity": "the mean surface energy of its two faces, against free H2O at 0 K, in J/m²", "methods_and_checks": ["Single points, in VASP unless another code is named, on r²SCAN+rVV10 structures that the learned potential PET-MAD searched, at 0 K with static nuclei. One-shot HSE06 is HSE06's energy and levels on r²SCAN+rVV10's orbitals, without self-consistency. r²SCAN+rVV10's adsorption energies of water, with no vibrations, against 10 heats measured on oxides' powders: 39% off on average (our mark is 25%), and 10 are too large in size; the changes between them are 59% off (mark 50%), and 26 of 33 go the right way. This missed our marks. r²SCAN+rVV10's adsorption energies of water and ammonia, with no vibrations, against 6 from thermal desorption off single faces of TiO2 and MgO: 24% off on average (our mark is 25%), and 5 are too large in size; the changes between them are 40% off (mark 50%), and 6 of 6 go the right way. This met our marks. r²SCAN+rVV10's surface energies with water, against 7 measured on powders: 62% off on average (our mark is 25%), and 0 are too large in size; the changes between them are 92% off (mark 50%), and 13 of 17 go the right way. This missed our marks. A search with twice the effort, from another seed, found a lower form, by over 0.02 J/m², in 3 of 34 films with an ending or moved ions that keep their phase. The largest gain was 0.09 J/m², or 8% of their mean surface energy. The records give the forms so found, but a film with no such start may have missed as much."], "members": [{"member": "2 layers", "r²SCAN+rVV10": -0.235, "r²SCAN": -0.259, "PBEsol": -0.294, "LDA": -0.633, "one-shot HSE06": -0.119, "HSE06": -0.123}, {"member": "4 layers", "r²SCAN+rVV10": -0.237, "r²SCAN": -0.269, "PBEsol": -0.308, "LDA": -0.649, "one-shot HSE06": -0.123, "HSE06": -0.127}, {"member": "6 layers", "note": "A film that we count as having left this phase is 0.02 J/m² lower in r²SCAN+rVV10. The bare film that its change counts from is only metastable, 0.64 J/m² over one that has left the phase, in r²SCAN+rVV10.", "r²SCAN+rVV10": -0.238, "r²SCAN": -0.271, "PBEsol": -0.312, "LDA": -0.655, "one-shot HSE06": -0.125, "HSE06": -0.13}, {"member": "8 layers", "note": "A film that we count as having left this phase is 0.08 J/m² lower in r²SCAN+rVV10. The bare film that its change counts from is only metastable, 0.56 J/m² over one that has left the phase, in r²SCAN+rVV10.", "r²SCAN+rVV10": -0.24, "r²SCAN": -0.274, "PBEsol": -0.313, "LDA": -0.654, "one-shot HSE06": -0.126, "HSE06": -0.131}], "agreement": {"margin": 0.02, "all methods": {"on_each_member's_sign": {"agree": 4, "disagree": 0}, "on_each_pair's_order": {"agree": 0, "disagree": 0, "too_close_to_tell": 6}}, "r²SCAN against r²SCAN+rVV10": {"on_each_member's_sign": {"agree": 4, "disagree": 0}, "on_each_pair's_order": {"agree": 0, "disagree": 0, "too_close_to_tell": 6}, "mean_difference": -0.0308, "mean_absolute_difference_as_percent_of_the_mean_size": 12.9, "mean_absolute_difference_in_changes_between_members_as_percent_of_their_mean_size": null}, "PBEsol against r²SCAN+rVV10": {"on_each_member's_sign": {"agree": 4, "disagree": 0}, "on_each_pair's_order": {"agree": 0, "disagree": 0, "too_close_to_tell": 6}, "mean_difference": -0.0693, "mean_absolute_difference_as_percent_of_the_mean_size": 29.2, "mean_absolute_difference_in_changes_between_members_as_percent_of_their_mean_size": null}, "LDA against r²SCAN+rVV10": {"on_each_member's_sign": {"agree": 4, "disagree": 0}, "on_each_pair's_order": {"agree": 0, "disagree": 0, "too_close_to_tell": 6}, "mean_difference": -0.41, "mean_absolute_difference_as_percent_of_the_mean_size": 172.7, "mean_absolute_difference_in_changes_between_members_as_percent_of_their_mean_size": null}, "one-shot HSE06 against r²SCAN+rVV10": {"on_each_member's_sign": {"agree": 4, "disagree": 0}, "on_each_pair's_order": {"agree": 0, "disagree": 0, "too_close_to_tell": 6}, "mean_difference": 0.114, "mean_absolute_difference_as_percent_of_the_mean_size": 48.1, "mean_absolute_difference_in_changes_between_members_as_percent_of_their_mean_size": null}, "HSE06 against r²SCAN+rVV10": {"on_each_member's_sign": {"agree": 4, "disagree": 0}, "on_each_pair's_order": {"agree": 0, "disagree": 0, "too_close_to_tell": 6}, "mean_difference": 0.11, "mean_absolute_difference_as_percent_of_the_mean_size": 46.2, "mean_absolute_difference_in_changes_between_members_as_percent_of_their_mean_size": null}}}, {"quantity": "the film's energy over the compound's usual crystal, against free H2O at 0 K, in meV per cation", "methods_and_checks": ["Single points, in VASP unless another code is named, on r²SCAN+rVV10 structures that the learned potential PET-MAD searched, at 0 K with static nuclei. One-shot HSE06 is HSE06's energy and levels on r²SCAN+rVV10's orbitals, without self-consistency. r²SCAN+rVV10's adsorption energies of water, with no vibrations, against 10 heats measured on oxides' powders: 39% off on average (our mark is 25%), and 10 are too large in size; the changes between them are 59% off (mark 50%), and 26 of 33 go the right way. This missed our marks. r²SCAN+rVV10's adsorption energies of water and ammonia, with no vibrations, against 6 from thermal desorption off single faces of TiO2 and MgO: 24% off on average (our mark is 25%), and 5 are too large in size; the changes between them are 40% off (mark 50%), and 6 of 6 go the right way. This met our marks. r²SCAN+rVV10's surface energies with water, against 7 measured on powders: 62% off on average (our mark is 25%), and 0 are too large in size; the changes between them are 92% off (mark 50%), and 13 of 17 go the right way. This missed our marks. A search with twice the effort, from another seed, found a lower form, by over 0.02 J/m², in 3 of 34 films with an ending or moved ions that keep their phase. The largest gain was 0.09 J/m², or 8% of their mean surface energy. The records give the forms so found, but a film with no such start may have missed as much."], "members": [{"member": "2 layers", "r²SCAN+rVV10": -97.4, "r²SCAN": -98.3, "PBEsol": -134.4, "LDA": -433.7, "one-shot HSE06": 28.6, "HSE06": 24.2}, {"member": "4 layers", "r²SCAN+rVV10": -2.2, "r²SCAN": 4.2, "PBEsol": -19.3, "LDA": -181.0, "one-shot HSE06": 75.7, "HSE06": 72.8}, {"member": "6 layers", "note": "A film that we count as having left this phase is 0.02 J/m² lower in r²SCAN+rVV10. The bare film that its change counts from is only metastable, 0.64 J/m² over one that has left the phase, in r²SCAN+rVV10.", "r²SCAN+rVV10": 29.9, "r²SCAN": 40.1, "PBEsol": 21.5, "LDA": -94.0, "one-shot HSE06": 91.8, "HSE06": 89.4}, {"member": "8 layers", "note": "A film that we count as having left this phase is 0.08 J/m² lower in r²SCAN+rVV10. The bare film that its change counts from is only metastable, 0.56 J/m² over one that has left the phase, in r²SCAN+rVV10.", "r²SCAN+rVV10": 45.8, "r²SCAN": 58.0, "PBEsol": 42.6, "LDA": -49.2, "one-shot HSE06": 100.0, "HSE06": 98.0}], "agreement": {"margin": 3.0, "all methods": {"on_each_member's_sign": {"agree": 0, "disagree": 4}, "on_each_pair's_order": {"agree": 6, "disagree": 0}}, "r²SCAN against r²SCAN+rVV10": {"on_each_member's_sign": {"agree": 3, "disagree": 0, "too_close_to_tell": 1}, "on_each_pair's_order": {"agree": 6, "disagree": 0}, "mean_difference": 6.98, "mean_absolute_difference_as_percent_of_the_mean_size": 16.9, "mean_absolute_difference_in_changes_between_members_as_percent_of_their_mean_size": 9.3}, "PBEsol against r²SCAN+rVV10": {"on_each_member's_sign": {"agree": 3, "disagree": 0, "too_close_to_tell": 1}, "on_each_pair's_order": {"agree": 6, "disagree": 0}, "mean_difference": -16.4, "mean_absolute_difference_as_percent_of_the_mean_size": 37.5, "mean_absolute_difference_in_changes_between_members_as_percent_of_their_mean_size": 23.8}, "LDA against r²SCAN+rVV10": {"on_each_member's_sign": {"agree": 1, "disagree": 2, "too_close_to_tell": 1}, "on_each_pair's_order": {"agree": 6, "disagree": 0}, "mean_difference": -184.0, "mean_absolute_difference_as_percent_of_the_mean_size": 418.7, "mean_absolute_difference_in_changes_between_members_as_percent_of_their_mean_size": 168.7}, "one-shot HSE06 against r²SCAN+rVV10": {"on_each_member's_sign": {"agree": 2, "disagree": 1, "too_close_to_tell": 1}, "on_each_pair's_order": {"agree": 6, "disagree": 0}, "mean_difference": 80.0, "mean_absolute_difference_as_percent_of_the_mean_size": 182.5, "mean_absolute_difference_in_changes_between_members_as_percent_of_their_mean_size": 50.1}, "HSE06 against r²SCAN+rVV10": {"on_each_member's_sign": {"agree": 2, "disagree": 1, "too_close_to_tell": 1}, "on_each_pair's_order": {"agree": 6, "disagree": 0}, "mean_difference": 77.1, "mean_absolute_difference_as_percent_of_the_mean_size": 175.9, "mean_absolute_difference_in_changes_between_members_as_percent_of_their_mean_size": 48.5}}}, {"quantity": "the film's gap, in eV", "methods_and_checks": ["Single points, in VASP unless another code is named, on r²SCAN+rVV10 structures that the learned potential PET-MAD searched, at 0 K with static nuclei. One-shot HSE06 is HSE06's energy and levels on r²SCAN+rVV10's orbitals, without self-consistency. The crystals' ionisation energies in HSE06, one-shot or self-consistent, against 9 from photoemission on oxides and GaN: 7% off on average (our mark is 10%), and 3 are too large in size; the changes between them are 71% off (mark 50%), and 24 of 27 go the right way. This missed our marks. A search with twice the effort, from another seed, found a lower form, by over 0.02 J/m², in 3 of 34 films with an ending or moved ions that keep their phase. The largest gain was 0.09 J/m², or 8% of their mean surface energy. The records give the forms so found, but a film with no such start may have missed as much. With hydrogen on the faces, the levels depend on which of several nearly tied arrangements is lowest. In 33 of our first 94 watered films with several forms, those within 0.1 eV of each other differed by over 0.5 eV in the vacuum's step, and by up to 1.9 eV, or 30% of an ionisation energy. One-shot gaps are wider than self-consistent ones by 10% in TiO2, 32% in CeO2, and within 5% of them in our other compounds that had both."], "members": [{"member": "2 layers", "r²SCAN+rVV10": 4.84, "one-shot HSE06": 5.85, "HSE06": 5.62}, {"member": "4 layers", "r²SCAN+rVV10": 4.89, "one-shot HSE06": 6.14, "HSE06": 5.89}, {"member": "6 layers", "note": "A film that we count as having left this phase is 0.02 J/m² lower in r²SCAN+rVV10. The bare film that its change counts from is only metastable, 0.64 J/m² over one that has left the phase, in r²SCAN+rVV10.", "r²SCAN+rVV10": 4.85, "one-shot HSE06": 6.12, "HSE06": 5.93}, {"member": "8 layers", "note": "A film that we count as having left this phase is 0.08 J/m² lower in r²SCAN+rVV10. The bare film that its change counts from is only metastable, 0.56 J/m² over one that has left the phase, in r²SCAN+rVV10.", "r²SCAN+rVV10": 4.82, "one-shot HSE06": 6.09, "HSE06": 5.93}], "agreement": {"margin": 0.05, "all methods": {"on_each_member's_sign": {"agree": 4, "disagree": 0}, "on_each_pair's_order": {"agree": 0, "disagree": 0, "too_close_to_tell": 6}}, "one-shot HSE06 against r²SCAN+rVV10": {"on_each_member's_sign": {"agree": 4, "disagree": 0}, "on_each_pair's_order": {"agree": 0, "disagree": 0, "too_close_to_tell": 6}, "mean_difference": 1.2, "mean_absolute_difference_as_percent_of_the_mean_size": 24.7, "mean_absolute_difference_in_changes_between_members_as_percent_of_their_mean_size": null}, "HSE06 against r²SCAN+rVV10": {"on_each_member's_sign": {"agree": 4, "disagree": 0}, "on_each_pair's_order": {"agree": 0, "disagree": 0, "too_close_to_tell": 6}, "mean_difference": 0.992, "mean_absolute_difference_as_percent_of_the_mean_size": 20.5, "mean_absolute_difference_in_changes_between_members_as_percent_of_their_mean_size": null}}}, {"quantity": "the crystal's ionisation energy through the film's faces, as their mean, in eV", "methods_and_checks": ["Single points, in VASP unless another code is named, on r²SCAN+rVV10 structures that the learned potential PET-MAD searched, at 0 K with static nuclei. One-shot HSE06 is HSE06's energy and levels on r²SCAN+rVV10's orbitals, without self-consistency. The crystals' ionisation energies in HSE06, one-shot or self-consistent, against 9 from photoemission on oxides and GaN: 7% off on average (our mark is 10%), and 3 are too large in size; the changes between them are 71% off (mark 50%), and 24 of 27 go the right way. This missed our marks. A search with twice the effort, from another seed, found a lower form, by over 0.02 J/m², in 3 of 34 films with an ending or moved ions that keep their phase. The largest gain was 0.09 J/m², or 8% of their mean surface energy. The records give the forms so found, but a film with no such start may have missed as much. With hydrogen on the faces, the levels depend on which of several nearly tied arrangements is lowest. In 33 of our first 94 watered films with several forms, those within 0.1 eV of each other differed by over 0.5 eV in the vacuum's step, and by up to 1.9 eV, or 30% of an ionisation energy. One-shot gaps are wider than self-consistent ones by 10% in TiO2, 32% in CeO2, and within 5% of them in our other compounds that had both."], "members": [{"member": "2 layers", "r²SCAN+rVV10": 5.91, "one-shot HSE06": 6.61, "HSE06": 6.59}, {"member": "4 layers", "r²SCAN+rVV10": 5.91, "one-shot HSE06": 6.62, "HSE06": 6.61}, {"member": "6 layers", "note": "A film that we count as having left this phase is 0.02 J/m² lower in r²SCAN+rVV10. The bare film that its change counts from is only metastable, 0.64 J/m² over one that has left the phase, in r²SCAN+rVV10.", "r²SCAN+rVV10": 6.05, "one-shot HSE06": 6.75, "HSE06": 6.74}, {"member": "8 layers", "note": "A film that we count as having left this phase is 0.08 J/m² lower in r²SCAN+rVV10. The bare film that its change counts from is only metastable, 0.56 J/m² over one that has left the phase, in r²SCAN+rVV10.", "r²SCAN+rVV10": 6.03, "one-shot HSE06": 6.74, "HSE06": 6.72}], "agreement": {"margin": 0.05, "all methods": {"on_each_member's_sign": {"agree": 4, "disagree": 0}, "on_each_pair's_order": {"agree": 4, "disagree": 0, "too_close_to_tell": 2}}, "one-shot HSE06 against r²SCAN+rVV10": {"on_each_member's_sign": {"agree": 4, "disagree": 0}, "on_each_pair's_order": {"agree": 4, "disagree": 0, "too_close_to_tell": 2}, "mean_difference": 0.705, "mean_absolute_difference_as_percent_of_the_mean_size": 11.8, "mean_absolute_difference_in_changes_between_members_as_percent_of_their_mean_size": 7.4}, "HSE06 against r²SCAN+rVV10": {"on_each_member's_sign": {"agree": 4, "disagree": 0}, "on_each_pair's_order": {"agree": 4, "disagree": 0, "too_close_to_tell": 2}, "mean_difference": 0.69, "mean_absolute_difference_as_percent_of_the_mean_size": 11.5, "mean_absolute_difference_in_changes_between_members_as_percent_of_their_mean_size": 11.1}}}, {"quantity": "the energy of the change from the bare film, against free H2O at 0 K, in eV for each (H2O taken up)", "methods_and_checks": ["Single points, in VASP unless another code is named, on r²SCAN+rVV10 structures that the learned potential PET-MAD searched, at 0 K with static nuclei. One-shot HSE06 is HSE06's energy and levels on r²SCAN+rVV10's orbitals, without self-consistency. r²SCAN+rVV10's adsorption energies of water, with no vibrations, against 10 heats measured on oxides' powders: 39% off on average (our mark is 25%), and 10 are too large in size; the changes between them are 59% off (mark 50%), and 26 of 33 go the right way. This missed our marks. r²SCAN+rVV10's adsorption energies of water and ammonia, with no vibrations, against 6 from thermal desorption off single faces of TiO2 and MgO: 24% off on average (our mark is 25%), and 5 are too large in size; the changes between them are 40% off (mark 50%), and 6 of 6 go the right way. This met our marks. r²SCAN+rVV10's surface energies with water, against 7 measured on powders: 62% off on average (our mark is 25%), and 0 are too large in size; the changes between them are 92% off (mark 50%), and 13 of 17 go the right way. This missed our marks. A search with twice the effort, from another seed, found a lower form, by over 0.02 J/m², in 3 of 34 films with an ending or moved ions that keep their phase. The largest gain was 0.09 J/m², or 8% of their mean surface energy. The records give the forms so found, but a film with no such start may have missed as much."], "members": [{"member": "2 layers", "r²SCAN+rVV10": -2.857, "r²SCAN": -2.68, "PBEsol": -2.609, "LDA": -3.141, "one-shot HSE06": -2.497, "HSE06": -2.494}, {"member": "4 layers", "r²SCAN+rVV10": -2.163, "r²SCAN": -1.968, "PBEsol": -1.943, "LDA": -2.487, "one-shot HSE06": -1.76, "HSE06": -1.761}, {"member": "6 layers", "note": "A film that we count as having left this phase is 0.02 J/m² lower in r²SCAN+rVV10. The bare film that its change counts from is only metastable, 0.64 J/m² over one that has left the phase, in r²SCAN+rVV10.", "r²SCAN+rVV10": -1.99, "r²SCAN": -1.793, "PBEsol": -1.78, "LDA": -2.327, "one-shot HSE06": -1.586, "HSE06": -1.588}, {"member": "8 layers", "note": "A film that we count as having left this phase is 0.08 J/m² lower in r²SCAN+rVV10. The bare film that its change counts from is only metastable, 0.56 J/m² over one that has left the phase, in r²SCAN+rVV10.", "r²SCAN+rVV10": -1.883, "r²SCAN": -1.667, "PBEsol": -1.67, "LDA": -2.238, "one-shot HSE06": -1.434, "HSE06": -1.438}], "agreement": {"margin": 0.03, "all methods": {"on_each_member's_sign": {"agree": 4, "disagree": 0}, "on_each_pair's_order": {"agree": 6, "disagree": 0}}, "r²SCAN against r²SCAN+rVV10": {"on_each_member's_sign": {"agree": 4, "disagree": 0}, "on_each_pair's_order": {"agree": 6, "disagree": 0}, "mean_difference": 0.196, "mean_absolute_difference_as_percent_of_the_mean_size": 8.8, "mean_absolute_difference_in_changes_between_members_as_percent_of_their_mean_size": 3.8}, "PBEsol against r²SCAN+rVV10": {"on_each_member's_sign": {"agree": 4, "disagree": 0}, "on_each_pair's_order": {"agree": 6, "disagree": 0}, "mean_difference": 0.223, "mean_absolute_difference_as_percent_of_the_mean_size": 10.0, "mean_absolute_difference_in_changes_between_members_as_percent_of_their_mean_size": 3.9}, "LDA against r²SCAN+rVV10": {"on_each_member's_sign": {"agree": 4, "disagree": 0}, "on_each_pair's_order": {"agree": 6, "disagree": 0}, "mean_difference": -0.325, "mean_absolute_difference_as_percent_of_the_mean_size": 14.6, "mean_absolute_difference_in_changes_between_members_as_percent_of_their_mean_size": 7.3}, "one-shot HSE06 against r²SCAN+rVV10": {"on_each_member's_sign": {"agree": 4, "disagree": 0}, "on_each_pair's_order": {"agree": 6, "disagree": 0}, "mean_difference": 0.404, "mean_absolute_difference_as_percent_of_the_mean_size": 18.2, "mean_absolute_difference_in_changes_between_members_as_percent_of_their_mean_size": 8.7}, "HSE06 against r²SCAN+rVV10": {"on_each_member's_sign": {"agree": 4, "disagree": 0}, "on_each_pair's_order": {"agree": 6, "disagree": 0}, "mean_difference": 0.403, "mean_absolute_difference_as_percent_of_the_mean_size": 18.1, "mean_absolute_difference_in_changes_between_members_as_percent_of_their_mean_size": 7.9}}}, {"quantity": "the mean surface stress, in N/m", "methods_and_checks": ["Single points, in VASP unless another code is named, on r²SCAN+rVV10 structures that the learned potential PET-MAD searched, at 0 K with static nuclei. One-shot HSE06 is HSE06's energy and levels on r²SCAN+rVV10's orbitals, without self-consistency. It hasn't been checked against measurements. A search with twice the effort, from another seed, found a lower form, by over 0.02 J/m², in 3 of 34 films with an ending or moved ions that keep their phase. The largest gain was 0.09 J/m², or 8% of their mean surface energy. The records give the forms so found, but a film with no such start may have missed as much."], "members": [{"member": "2 layers", "r²SCAN+rVV10": -0.72}, {"member": "4 layers", "r²SCAN+rVV10": -0.36}, {"member": "6 layers", "note": "A film that we count as having left this phase is 0.02 J/m² lower in r²SCAN+rVV10. The bare film that its change counts from is only metastable, 0.64 J/m² over one that has left the phase, in r²SCAN+rVV10.", "r²SCAN+rVV10": -0.33}, {"member": "8 layers", "note": "A film that we count as having left this phase is 0.08 J/m² lower in r²SCAN+rVV10. The bare film that its change counts from is only metastable, 0.56 J/m² over one that has left the phase, in r²SCAN+rVV10.", "r²SCAN+rVV10": -0.28}]}]}